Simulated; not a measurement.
{"formula": "NaAu(IO3)4", "space_group": "P1", "property": "band gap", "method": {"name": "HSE06, without phonons or spin–orbit coupling, but for the values that name the coupling", "program": "dft", "known_error": "In our tests on 150 semiconductors to which it gave 1 to 4 eV, HSE06 missed the measured gap by 0.3 eV on average, and was up to about 1 eV too narrow in ionic ones."}, "notes": ["The change that spin–orbit coupling makes to the gap is from HSE06 made self-consistent with it.", "Coordinates of k are in the reciprocal axes of the conventional cell.", "The remaining notes are on the crystal's structure and ground state.", "A real form can lie above another if it is made at high pressure or temperature. DFT can also misrank two forms, as r²SCAN puts rutile above anatase, and hcp Co above bcc."], "structure": {"cell": {"a": 5.56, "b": 7.022, "c": 8.223, "alpha": 106.17, "beta": 95.71, "gamma": 110.17}, "sites": [["Na", "1a", -0.0083, -0.007, 0.0094], ["Au", "1a", 0.2297, 0.0044, 0.464], ["I", "1a", 0.3263, 0.6311, 0.1607], ["I", "1a", 0.331, 0.7065, 0.6967], ["I", "1a", 0.6397, 0.3518, 0.8476], ["I", "1a", 0.708, 0.3058, 0.3309], ["O", "1a", 0.0369, 0.382, 0.0881], ["O", "1a", 0.089, 0.7833, 0.5749], ["O", "1a", 0.1112, 0.7863, 0.2296], ["O", "1a", 0.1803, 0.7228, 0.8811], ["O", "1a", 0.3134, 0.233, 0.691], ["O", "1a", 0.3508, 0.2209, 0.3452], ["O", "1a", 0.4657, 0.6452, 0.3725], ["O", "1a", 0.4893, 0.3127, 0.0283], ["O", "1a", 0.6051, 0.9645, 0.7715], ["O", "1a", 0.6492, 0.6214, 0.8821], ["O", "1a", 0.7081, 0.046, 0.221], ["O", "1a", 0.8456, 0.3395, 0.5509]], "relaxed_in": "r²SCAN", "starting_structure": "a measured one from the Crystallography Open Database"}, "values": {"band_gap_eV": 3.6, "gap_type": "indirect", "valence_top_at": "Γ", "conduction_bottom_at": "zone-boundary point k = (0.5, 0, −0.5)", "least_direct_gap_eV": 3.63, "least_direct_gap_at": "zone-boundary point k = (0.5, 0, −0.5)", "band_gap_with_spin_orbit_eV": 3.62, "least_direct_gap_with_spin_orbit_eV": 3.66}, "measured": ["Measured: band gap 2.6 eV."], "ground_state": {"method": "r²SCAN", "program": "dft", "energy_above_hull_meV_per_atom": 7, "band_gap_eV": 2.57, "band_gap_with_spin_orbit_eV": 2.56, "magnetic_order": "none"}, "notes_on_the_results": {"notes": ["The remaining notes are on the crystal's structure and ground state.", "The crystal lies 7 meV per atom above another structure of this formula, a measured one (COD 4336341) in space group P2_1/c."]}, "run_times": {"this_property": ["HSE06 single point with band energies, 2 runs (18 atoms): 47 s (18 k-points, bands at 3 k-points) and 70 s (48 k-points, bands at 7 k-points) on 16 vCPUs (AMD EPYC).", "HSE06+SOC single point with band energies (18 atoms, 18 k-points, bands at 3 k-points): 3.0 min on 32 vCPUs (AMD EPYC).", "Together these used 2.1 vCPU-hours."]}}